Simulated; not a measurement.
{"formula": "ZrRh4Al5", "space_group": "P4/mmm", "property": "orbital make-up of the electronic states", "method": {"name": "r²SCAN, with Löwdin's projections of the states", "program": "our DFT code", "known_error": "In our tests on 61 crystals, our DFT code and VASP agreed within 0.05 eV on a centre and 1 point on a share nine times in ten, but another choice of orbitals often changes a share by 10 to 60% of itself, and typically moves a centre by 0.1 eV, or by 0.3 for an early metal's d and 0.7 for a metal's p."}, "notes": ["Our DFT code projects the states on free atoms' orbitals, made orthogonal by Löwdin's method, and our own script averages over energy, so counts and shares are approximate.", "A shell's centre is the mean energy of the middle 80% of its filled states, over all its element's atoms, and its marks are the means around their 10% and 90% points. Its count includes its share of the bonds, so a formally empty shell has one too.", "Energies are from the Fermi level, and states are counted down to −12 eV, or −17 for Zr 4d and Al 3p. A shell may have gaps between its marks, so its centre is a mean and needn't be a level. Weight in a distant band can pull a mark far out, and the centre too.", "Densities of states are of both spins, and are converged to about 5%, except beside narrow peaks and in dips. Those at the Fermi level are averaged over about 0.1 eV, so beside a steep edge they take in its tail.", "The rest of the states lies in shells that aren't named, such as most elements' outer s, or in no orbital, as between the atoms. Most metals' empty p shells aren't projected on, so their neighbours' counts and shares take in part of that weight."], "values": {"filled_shells": {"Zr 4d": {"electrons_per_atom": 3.3, "centre_eV": -1.7, "lower_mark_eV": -4.6, "upper_mark_eV": -0.4}, "Rh 4d": {"electrons_per_atom": 8.5, "centre_eV": -3.42, "lower_mark_eV": -5.8, "upper_mark_eV": -1.7}, "Al 3p": {"electrons_per_atom": 2.1, "centre_eV": -4.27, "lower_mark_eV": -7.8, "upper_mark_eV": -1.3}}, "states_at_the_fermi_level_per_eV_per_atom": 0.28, "mean_states_per_eV_per_atom_in_ranges_from_the_fermi_level": {"−1.5 to 0 eV": 0.36, "−0.3 to 0 eV": 0.27, "0 to 0.3 eV": 0.28, "0 to 1.5 eV": 0.4}, "shares_at_the_fermi_level_percent": {"Rh 4d": 44, "Al 3p": 24, "Zr 4d": 23, "the rest": 9}, "states_at_the_fermi_level_per_eV_per_atom_of_its_element": {"Zr 4d": 0.65, "Rh 4d": 0.31, "Al 3p": 0.14}}, "structure": {"cell": {"a": 2.979, "c": 16.152}, "sites": [["Zr", "1a", 0, 0, 0], ["Rh", "2g", 0, 0, 0.2228], ["Rh", "2g", 0, 0, 0.4079], ["Al", "1d", 0.5, 0.5, 0.5], ["Al", "2h", 0.5, 0.5, 0.1303], ["Al", "2h", 0.5, 0.5, 0.3142]], "relaxed_in": "r²SCAN", "starting_structure": "a calculated one from the Alexandria database"}, "ground_state": {"method": "r²SCAN", "program": "our DFT code", "energy_above_hull_meV_per_atom": 26, "magnetic_order": "none"}, "notes_on_the_results": {"notes": ["Within 1.5 eV of the Fermi level the density of states, per eV and atom and averaged over about 0.1 eV, is highest (0.63) at +0.65 eV. It stays above half of that from +0.28 to +0.97 eV. Within 1.5 eV of the Fermi level it is lowest (0.26) at −0.15 eV."]}, "run_times": {"this_property": ["Our DFT code, r²SCAN single point with density of states (10 atoms, 432 k-points, 1,936-point k-mesh for the density of states): 16 s on 16 vCPUs (AMD EPYC)."]}}